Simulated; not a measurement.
{"series": "on α-cristobalite SiO₂(101) with 4.9 single silanols per nm²: first SiH₂I₂ binds at O–H and loses I as HI; and in this step a molecule puts one oxygen into the grafted atom's bond to H", "what_changes": "the molecule", "about": "These values are gathered from the members' own records, and the series may have further members that aren't given here. A pair of members is compared in the methods that have both. The methods disagree on it if two put it in opposite orders, each by more than any stated margin, and it's otherwise too close to tell if one is within that margin. Signs are counted likewise. A percentage is null where the mean size is within the margin. Agreement between methods doesn't show that they're right.", "quantities": [{"quantity": "the barrier from the lowest earlier minimum on the surface to the saddle, in eV", "methods_and_checks": ["Plane-wave PAW DFT on slabs in VASP 6.6.1, with no zero-point terms. A learned potential proposed the structures, r²SCAN+rVV10 converged them, and any other method is a single point on those. This sort of step hasn't been checked against measurements. Where 17 of our saddles' energies from the gas were set against experiments, mostly for small molecules on silicon and metals, r²SCAN+rVV10 was off by 0.38 eV on average (70% of their mean size), and too low in 16. On the same structures the error was 0.30 eV (55%) in rev-vdW-DF2, 0.28 eV (51%) in RPBE. These checks, and any counts of repeated searches, are from calculations in our DFT code, another code. On our DFT code's structures for 81 cases, VASP's barriers and energies differed from that code's by a mean 0.016 eV in r²SCAN+rVV10 (1.4% of their mean size), by 0.009 eV or less in HSE06-D3(BJ) and RPBE (under 1%), and by 0.031 eV in rev-vdW-DF2 (3%). In the 38 quickest of 64 cases that were repeated whole, r²SCAN+rVV10's values differed by a median 0.013 eV (1%). But three of those searches ended with another path or site, and had values up to fourfold, or 1.5 eV, apart. RPBE has no dispersion term, so can put a state that dispersion binds, as it does a large adsorbed molecule, far too high. The methods' agreement is therefore also counted without it. A value “on a cluster” is a hybrid's on the slab, corrected to the named method on a cluster that is cut from it, and so isn't independent of that hybrid's."], "members": [{"member": "H₂O₂", "note": "Its own record lists a doubt. ", "r²SCAN+rVV10": 0.54, "HSE06-D3(BJ)": 1.03, "rev-vdW-DF2": 0.38, "RPBE": 0.59}, {"member": "N₂O", "r²SCAN+rVV10": 1.87, "CCSD(T) on a cluster": 2.04, "HSE06-D3(BJ)": 2.04, "rev-vdW-DF2": 1.73, "RPBE": 1.82, "ωB97M-V on a cluster": 2.05}], "agreement": {"margin": 0.03, "all methods but RPBE and CCSD(T) on a cluster and ωB97M-V on a cluster": {"on_each_member's_sign": {"agree": 2, "disagree": 0}, "on_each_pair's_order": {"agree": 1, "disagree": 0}}, "all methods": {"on_each_member's_sign": {"agree": 2, "disagree": 0}, "on_each_pair's_order": {"agree": 1, "disagree": 0}}, "HSE06-D3(BJ) against r²SCAN+rVV10": {"on_each_member's_sign": {"agree": 2, "disagree": 0}, "on_each_pair's_order": {"agree": 1, "disagree": 0}, "mean_difference": 0.33, "mean_absolute_difference_as_percent_of_the_mean_size": 27.4, "mean_absolute_difference_in_changes_between_members_as_percent_of_their_mean_size": 24.1}, "rev-vdW-DF2 against r²SCAN+rVV10": {"on_each_member's_sign": {"agree": 2, "disagree": 0}, "on_each_pair's_order": {"agree": 1, "disagree": 0}, "mean_difference": -0.15, "mean_absolute_difference_as_percent_of_the_mean_size": 12.4, "mean_absolute_difference_in_changes_between_members_as_percent_of_their_mean_size": 1.5}, "RPBE against r²SCAN+rVV10": {"on_each_member's_sign": {"agree": 2, "disagree": 0}, "on_each_pair's_order": {"agree": 1, "disagree": 0}, "mean_difference": 0.0, "mean_absolute_difference_as_percent_of_the_mean_size": 4.1, "mean_absolute_difference_in_changes_between_members_as_percent_of_their_mean_size": 7.5}}}, {"quantity": "the saddle's energy from the gas, in eV", "methods_and_checks": ["Plane-wave PAW DFT on slabs in VASP 6.6.1, with no zero-point terms. A learned potential proposed the structures, r²SCAN+rVV10 converged them, and any other method is a single point on those. This sort of step hasn't been checked against measurements. Where 17 of our saddles' energies from the gas were set against experiments, mostly for small molecules on silicon and metals, r²SCAN+rVV10 was off by 0.38 eV on average (70% of their mean size), and too low in 16. On the same structures the error was 0.30 eV (55%) in rev-vdW-DF2, 0.28 eV (51%) in RPBE. These checks, and any counts of repeated searches, are from calculations in our DFT code, another code. On our DFT code's structures for 81 cases, VASP's barriers and energies differed from that code's by a mean 0.016 eV in r²SCAN+rVV10 (1.4% of their mean size), by 0.009 eV or less in HSE06-D3(BJ) and RPBE (under 1%), and by 0.031 eV in rev-vdW-DF2 (3%). In the 38 quickest of 64 cases that were repeated whole, r²SCAN+rVV10's values differed by a median 0.013 eV (1%). But three of those searches ended with another path or site, and had values up to fourfold, or 1.5 eV, apart. RPBE has no dispersion term, so can put a state that dispersion binds, as it does a large adsorbed molecule, far too high. The methods' agreement is therefore also counted without it. A value “on a cluster” is a hybrid's on the slab, corrected to the named method on a cluster that is cut from it, and so isn't independent of that hybrid's."], "members": [{"member": "H₂O₂", "note": "Its own record lists a doubt. ", "r²SCAN+rVV10": -0.18, "HSE06-D3(BJ)": 0.35, "rev-vdW-DF2": -0.29, "RPBE": 0.4}, {"member": "N₂O", "r²SCAN+rVV10": 1.55, "CCSD(T) on a cluster": 1.74, "HSE06-D3(BJ)": 1.74, "rev-vdW-DF2": 1.46, "RPBE": 1.93, "ωB97M-V on a cluster": 1.75}], "agreement": {"margin": 0.03, "all methods but RPBE and CCSD(T) on a cluster and ωB97M-V on a cluster": {"on_each_member's_sign": {"agree": 1, "disagree": 1}, "on_each_pair's_order": {"agree": 1, "disagree": 0}}, "all methods": {"on_each_member's_sign": {"agree": 1, "disagree": 1}, "on_each_pair's_order": {"agree": 1, "disagree": 0}}, "HSE06-D3(BJ) against r²SCAN+rVV10": {"on_each_member's_sign": {"agree": 1, "disagree": 1}, "on_each_pair's_order": {"agree": 1, "disagree": 0}, "mean_difference": 0.36, "mean_absolute_difference_as_percent_of_the_mean_size": 41.6, "mean_absolute_difference_in_changes_between_members_as_percent_of_their_mean_size": 19.7}, "rev-vdW-DF2 against r²SCAN+rVV10": {"on_each_member's_sign": {"agree": 2, "disagree": 0}, "on_each_pair's_order": {"agree": 1, "disagree": 0}, "mean_difference": -0.1, "mean_absolute_difference_as_percent_of_the_mean_size": 11.6, "mean_absolute_difference_in_changes_between_members_as_percent_of_their_mean_size": 1.2}, "RPBE against r²SCAN+rVV10": {"on_each_member's_sign": {"agree": 1, "disagree": 1}, "on_each_pair's_order": {"agree": 1, "disagree": 0}, "mean_difference": 0.48, "mean_absolute_difference_as_percent_of_the_mean_size": 55.5, "mean_absolute_difference_in_changes_between_members_as_percent_of_their_mean_size": 11.6}}}, {"quantity": "the adsorption energy, in eV", "methods_and_checks": ["Plane-wave PAW DFT on slabs in VASP 6.6.1, with no zero-point terms. A learned potential proposed the structures, r²SCAN+rVV10 converged them, and any other method is a single point on those. This sort of step hasn't been checked against measurements. Where 17 of our saddles' energies from the gas were set against experiments, mostly for small molecules on silicon and metals, r²SCAN+rVV10 was off by 0.38 eV on average (70% of their mean size), and too low in 16. On the same structures the error was 0.30 eV (55%) in rev-vdW-DF2, 0.28 eV (51%) in RPBE. These checks, and any counts of repeated searches, are from calculations in our DFT code, another code. On our DFT code's structures for 81 cases, VASP's barriers and energies differed from that code's by a mean 0.016 eV in r²SCAN+rVV10 (1.4% of their mean size), by 0.009 eV or less in HSE06-D3(BJ) and RPBE (under 1%), and by 0.031 eV in rev-vdW-DF2 (3%). In the 38 quickest of 64 cases that were repeated whole, r²SCAN+rVV10's values differed by a median 0.013 eV (1%). But three of those searches ended with another path or site, and had values up to fourfold, or 1.5 eV, apart. RPBE has no dispersion term, so can put a state that dispersion binds, as it does a large adsorbed molecule, far too high. The methods' agreement is therefore also counted without it. A value “on a cluster” is a hybrid's on the slab, corrected to the named method on a cluster that is cut from it, and so isn't independent of that hybrid's."], "members": [{"member": "H₂O₂", "note": "Its own record lists a doubt. ", "r²SCAN+rVV10": -0.72, "CCSD(T) on a cluster": -0.68, "HSE06-D3(BJ)": -0.68, "rev-vdW-DF2": -0.68, "RPBE": -0.19, "ωB97M-V on a cluster": -0.7}, {"member": "N₂O", "r²SCAN+rVV10": -0.32, "CCSD(T) on a cluster": -0.3, "HSE06-D3(BJ)": -0.3, "rev-vdW-DF2": -0.27, "RPBE": 0.1, "ωB97M-V on a cluster": -0.3}], "agreement": {"margin": 0.03, "all methods but CCSD(T) on a cluster and RPBE and ωB97M-V on a cluster": {"on_each_member's_sign": {"agree": 2, "disagree": 0}, "on_each_pair's_order": {"agree": 1, "disagree": 0}}, "all methods": {"on_each_member's_sign": {"agree": 1, "disagree": 1}, "on_each_pair's_order": {"agree": 1, "disagree": 0}}, "HSE06-D3(BJ) against r²SCAN+rVV10": {"on_each_member's_sign": {"agree": 2, "disagree": 0}, "on_each_pair's_order": {"agree": 1, "disagree": 0}, "mean_difference": 0.03, "mean_absolute_difference_as_percent_of_the_mean_size": 5.8, "mean_absolute_difference_in_changes_between_members_as_percent_of_their_mean_size": 5.0}, "rev-vdW-DF2 against r²SCAN+rVV10": {"on_each_member's_sign": {"agree": 2, "disagree": 0}, "on_each_pair's_order": {"agree": 1, "disagree": 0}, "mean_difference": 0.045, "mean_absolute_difference_as_percent_of_the_mean_size": 8.7, "mean_absolute_difference_in_changes_between_members_as_percent_of_their_mean_size": 2.5}, "CCSD(T) on a cluster against r²SCAN+rVV10": {"on_each_member's_sign": {"agree": 2, "disagree": 0}, "on_each_pair's_order": {"agree": 1, "disagree": 0}, "mean_difference": 0.03, "mean_absolute_difference_as_percent_of_the_mean_size": 5.8, "mean_absolute_difference_in_changes_between_members_as_percent_of_their_mean_size": 5.0}, "RPBE against r²SCAN+rVV10": {"on_each_member's_sign": {"agree": 1, "disagree": 1}, "on_each_pair's_order": {"agree": 1, "disagree": 0}, "mean_difference": 0.475, "mean_absolute_difference_as_percent_of_the_mean_size": 91.3, "mean_absolute_difference_in_changes_between_members_as_percent_of_their_mean_size": 27.5}, "ωB97M-V on a cluster against r²SCAN+rVV10": {"on_each_member's_sign": {"agree": 2, "disagree": 0}, "on_each_pair's_order": {"agree": 1, "disagree": 0}, "mean_difference": 0.02, "mean_absolute_difference_as_percent_of_the_mean_size": 3.8, "mean_absolute_difference_in_changes_between_members_as_percent_of_their_mean_size": 0.0}}}, {"quantity": "the reaction energy, in eV", "methods_and_checks": ["Plane-wave PAW DFT on slabs in VASP 6.6.1, with no zero-point terms. A learned potential proposed the structures, r²SCAN+rVV10 converged them, and any other method is a single point on those. This sort of step hasn't been checked against measurements. Where 17 of our saddles' energies from the gas were set against experiments, mostly for small molecules on silicon and metals, r²SCAN+rVV10 was off by 0.38 eV on average (70% of their mean size), and too low in 16. On the same structures the error was 0.30 eV (55%) in rev-vdW-DF2, 0.28 eV (51%) in RPBE. These checks, and any counts of repeated searches, are from calculations in our DFT code, another code. On our DFT code's structures for 81 cases, VASP's barriers and energies differed from that code's by a mean 0.016 eV in r²SCAN+rVV10 (1.4% of their mean size), by 0.009 eV or less in HSE06-D3(BJ) and RPBE (under 1%), and by 0.031 eV in rev-vdW-DF2 (3%). In the 38 quickest of 64 cases that were repeated whole, r²SCAN+rVV10's values differed by a median 0.013 eV (1%). But three of those searches ended with another path or site, and had values up to fourfold, or 1.5 eV, apart. RPBE has no dispersion term, so can put a state that dispersion binds, as it does a large adsorbed molecule, far too high. The methods' agreement is therefore also counted without it. A value “on a cluster” is a hybrid's on the slab, corrected to the named method on a cluster that is cut from it, and so isn't independent of that hybrid's."], "members": [{"member": "H₂O₂", "note": "Its own record lists a doubt. ", "r²SCAN+rVV10": -4.96, "CCSD(T) on a cluster": -5.07, "HSE06-D3(BJ)": -4.95, "rev-vdW-DF2": -4.68, "RPBE": -4.34, "ωB97M-V on a cluster": -5.02}, {"member": "N₂O", "r²SCAN+rVV10": -4.24, "HSE06-D3(BJ)": -4.31, "rev-vdW-DF2": -3.95, "RPBE": -3.74}], "agreement": {"margin": 0.03, "all methods but CCSD(T) on a cluster and RPBE and ωB97M-V on a cluster": {"on_each_member's_sign": {"agree": 2, "disagree": 0}, "on_each_pair's_order": {"agree": 1, "disagree": 0}}, "all methods": {"on_each_member's_sign": {"agree": 2, "disagree": 0}, "on_each_pair's_order": {"agree": 1, "disagree": 0}}, "HSE06-D3(BJ) against r²SCAN+rVV10": {"on_each_member's_sign": {"agree": 2, "disagree": 0}, "on_each_pair's_order": {"agree": 1, "disagree": 0}, "mean_difference": -0.03, "mean_absolute_difference_as_percent_of_the_mean_size": 0.9, "mean_absolute_difference_in_changes_between_members_as_percent_of_their_mean_size": 11.1}, "rev-vdW-DF2 against r²SCAN+rVV10": {"on_each_member's_sign": {"agree": 2, "disagree": 0}, "on_each_pair's_order": {"agree": 1, "disagree": 0}, "mean_difference": 0.285, "mean_absolute_difference_as_percent_of_the_mean_size": 6.2, "mean_absolute_difference_in_changes_between_members_as_percent_of_their_mean_size": 1.4}, "RPBE against r²SCAN+rVV10": {"on_each_member's_sign": {"agree": 2, "disagree": 0}, "on_each_pair's_order": {"agree": 1, "disagree": 0}, "mean_difference": 0.56, "mean_absolute_difference_as_percent_of_the_mean_size": 12.2, "mean_absolute_difference_in_changes_between_members_as_percent_of_their_mean_size": 16.7}}}]}